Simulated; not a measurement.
{"formula": "Zr2Cr3Ru", "space_group": "Cmcm", "property": "magnetic ordering temperature, exchange couplings and magnons", "method": {"name": "r²SCAN linear response, with a classical Monte Carlo", "program": "The DFT code and UppASD 6.0.2"}, "notes": ["The spins are turned slightly, with all the electrons free to relax, and the energy is mapped on E = −Σ J e·e over pairs of unit vectors, so a positive J favours parallel spins.", "The Curie–Weiss temperature is much rougher than an ordering temperature, and can have the wrong sign where couplings compete.", "A coupling's neighbours are the number of such pairs that an atom of its first site has, on average.", "An element's sites are numbered as they come in the structure.", "The remaining notes are on the crystal's structure and ground state.", "r²SCAN puts the magnetic metals Cr, Fe and Co too low in energy beside many of their compounds, so one that has been made can seem unstable, most of all where that element is among its competing phases.", "r²SCAN can give a metal moments that are too large, or that the real one lacks, and can choose the wrong order."], "caution": "Some of these results are doubtful; see the notes after them.", "values": {"curie_temperature_K": 786, "mean_field_temperature_K": 1740, "curie_weiss_temperature_K": -1500, "model_keeps_the_order": true, "magnon_bandwidth_meV": 611, "spin_wave_stiffness_meV_Å2": 722, "exchange_stiffness_pJ_per_m": 6.8, "mean_spins_with_what_they_induce_μB": {"Cr2": 2.13, "Cr1": 1.96}, "chief_couplings": [{"pair": "Cr2–Cr1", "distance_Å": 2.43, "neighbours": 1, "spins": "opposed", "J_meV": -233.1}, {"pair": "Cr2–Cr1", "distance_Å": 2.55, "neighbours": 1, "spins": "opposed", "J_meV": -82.7}, {"pair": "Cr2–Cr1", "distance_Å": 4.61, "neighbours": 2, "spins": "opposed", "J_meV": -14.0}, {"pair": "Cr2–Cr2", "distance_Å": 2.65, "neighbours": 1, "spins": "parallel", "J_meV": -118.0}, {"pair": "Cr2–Cr2", "distance_Å": 2.71, "neighbours": 1, "spins": "parallel", "J_meV": 36.0}, {"pair": "Cr2–Cr2", "distance_Å": 4.58, "neighbours": 2, "spins": "parallel", "J_meV": -21.9}, {"pair": "Cr2–Cr2", "distance_Å": 5.16, "neighbours": 2, "spins": "parallel", "J_meV": 14.4}]}, "structure": {"cell": {"a": 5.356, "b": 8.4, "c": 8.698}, "sites": [["Zr", "8f", 0, 0.3314, 0.0639], ["Cr", "4c", 0, 0.8274, 0.25], ["Cr", "8g", 0.2473, 0.5847, 0.25], ["Ru", "4a", 0, 0, 0]], "relaxed_in": "r²SCAN", "starting_structure": "a guess, made by putting other elements into another crystal's structure, and relaxing or resizing it with learned potentials"}, "ground_state": {"method": "r²SCAN", "program": "dft", "energy_above_hull_meV_per_atom": 145, "magnetic_order": "ferrimagnetic", "kind_of_order_is_decided_in_this_method": null}, "notes_on_the_results": {"notes": ["In this calculation it is a metal. The moment on Zr (0.21 μB) counts as induced, and not as a spin. Induced moments are by Hirshfeld's partitioning.", "All of one atom's couplings add up to: Cr2 +298, Cr1 +652 meV. In such a sum each counts as positive where it favours this order. The model fades them out between 12 and 24 Å, and each sum is of the faded ones, though the chief couplings are given whole. In the model, parallel spins lie 408 meV per spin above this order, with the structure held.", "In the model this order is stable against every small turn, so no spiral, canting or other order lies lower.", "Couplings that oppose this order cancel 37% of those that favour it. The Monte Carlo's figure is sensitive to errors in that share. In a ferrimagnet the Curie–Weiss temperature describes only the susceptibility far above the transition, and says little about the transition itself.", "The magnons are from linear spin-wave theory without anisotropy. Their stiffness is the geometric mean of three principal values that run from 150 to 1900 meV Å². The higher magnons would be broadened by the electrons' spin flips.", "The response is on a k-mesh of 500 points, with a smearing of 0.1 eV.", "A metal's distant couplings converge slowly. In our test on 142 metals of up to 16 atoms, by the force theorem, a k-mesh 1.5 times as fine, with the couplings faded out by 36 Å, changed the mean-field temperature by a median 1%. It changed those stiffnesses and magnon speeds that we would give as values by a median 3%, and one in ten by over 14%, and it reversed the order's stability against small turns in 9 of the metals.", "The remaining notes are on the crystal's structure and ground state.", "Whether the kind of order is decided isn't given, since it didn't pass our checks.", "The crystal's relaxation began in space group P6_3/mmc with 12 atoms in the primitive cell, and didn't keep that symmetry.", "A non-collinear magnetic order, of which none was calculated, is likely to be lower."]}, "run_times": {"this_property": ["r²SCAN single point (12 atoms, 96 k-points, spin-polarised, light settings): 23 s on 4 vCPUs (Intel Xeon).", "r²SCAN single point with exchange couplings (12 atoms, 500 k-points, spin-polarised): 10 min on 8 vCPUs (Intel Xeon).", "UppASD, classical Heisenberg Monte Carlo temperature scan with the model's ground state and spin waves (6 spins and 5,310 couplings per cell, supercells of some thousands of spins): 6.8 min on 4 vCPUs (Intel Xeon).", "Together these used 1.8 vCPU-hours."]}}